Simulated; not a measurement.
{"formula": "La3NiSi2", "space_group": "Pnma", "property": "electric field gradients and quadrupole couplings", "method": {"name": "r²SCAN", "program": "our DFT code", "known_error": "In our tests on 74 crystals, none a known magnet or with a U, 83 quadrupole couplings lay typically 10% from the measured ones, but small ones can be far off, and in four salts with nearly degenerate d orbitals Fe's Mössbauer splittings were mostly 1.6 to 3 times too large."}, "notes": ["The gradients are for atoms at rest. Vzz is the tensor's principal value of largest size. A coupling is the size of eQVzz/h, for the isotope's tabulated quadrupole moment Q (Stone, IAEA, INDC(NDS)-0833, 2021). A site's number counts its element's sites in the structure's order.", "The gradient at Ni is less sure than the known error says. In our repeats of gradients over 0.3 × 10²¹ V/m² that passed our other checks, our DFT code's and VASP's sizes differed by over a quarter at 17 of 48 sites of Ni and 12 of 44 of Ir, against 4% of all others.", "The gradients are those of the magnetic state, whose order, uneven filling of the orbitals or slight distortion can give a site a gradient or an asymmetry that the structure's symmetry forbids. Where it makes a site's atoms differ, the largest is given. An NQR line leaves out the hyperfine field of that order, which would split it."], "caution": "Some of these results are doubtful; see the notes after them.", "values": {"sites": {"La1": {"Vzz_1e21_V_per_m2": 8.89, "asymmetry": 0.33, "Vzz_axis": "at 45° to its shortest bond (to Ni)", "isotope": "139La", "quadrupole_coupling_size_MHz": 44.3, "highest_NQR_line_MHz": 9.38}, "La2": {"Vzz_1e21_V_per_m2": -9.14, "asymmetry": 0.15, "Vzz_axis": "towards a neighbouring Si", "isotope": "139La", "quadrupole_coupling_size_MHz": 45.5, "highest_NQR_line_MHz": 9.74}, "La3": {"Vzz_1e21_V_per_m2": 17.2, "asymmetry": 0.19, "Vzz_axis": "at 20° to its shortest bond (to Si)", "isotope": "139La", "quadrupole_coupling_size_MHz": 85.9, "highest_NQR_line_MHz": 18.3}, "Ni": {"Vzz_1e21_V_per_m2": 7.98, "asymmetry": 0.44, "isotope": "61Ni", "quadrupole_coupling_size_MHz": 31.2, "highest_NQR_line_MHz": 16.1}, "Si1": {"Vzz_1e21_V_per_m2": -2.02, "asymmetry": 0.52}, "Si2": {"Vzz_1e21_V_per_m2": 1.3, "asymmetry": 0.3}}}, "structure": {"cell": {"a": 12.012, "b": 4.31, "c": 11.905}, "sites": [["La", "4c", 0.0634, 0.25, 0.1236], ["La", "4c", 0.2128, 0.25, 0.8018], ["La", "4c", 0.3861, 0.25, 0.0551], ["Ni", "4c", 0.1282, 0.25, 0.3628], ["Si", "4c", 0.2954, 0.25, 0.4886], ["Si", "4c", 0.4666, 0.25, 0.8117]], "relaxed_in": "r²SCAN", "starting_structure": "a calculated one from the Alexandria database"}, "ground_state": {"method": "r²SCAN", "program": "our DFT code", "energy_above_hull_meV_per_atom": 0, "magnetic_order": "ferromagnetic", "kind_of_order_is_decided_in_this_method": false}, "notes_on_the_results": {"notes": ["At Ni, Si1 and Si2, a coarser mesh of k-points may change the gradient by up to a quarter, or by 0.04 × 10²¹ V/m² where it is small.", "The remaining notes are on the crystal's structure and ground state.", "The magnetic order is undecided, since a rougher run with opposed spins, which are slight within the atomic spheres, ended near or below parallel spins and wasn't followed up. DFT often gives a metal weak moments that the real one lacks, so this one's may not be real."]}, "run_times": {"this_property": ["Our DFT code, r²SCAN single point with electric field gradients, 2 runs (24 atoms, spin-polarised): 2.8 min (144 k-points) and 3.5 min (320 k-points) on 16 vCPUs."]}}